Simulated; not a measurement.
{"formula": "Y6RhSb2", "space_group": "P-62m", "property": "orbital make-up of the electronic states", "method": {"name": "r²SCAN+rVV10, with Löwdin's projections of the states", "program": "our DFT code", "known_error": "In our tests on 61 crystals, our DFT code and VASP agreed within 0.05 eV on a centre and 1 point on a share nine times in ten, but another choice of orbitals often changes a share by 10 to 60% of itself, and typically moves a centre by 0.1 eV, or by 0.3 for an early metal's d and 0.7 for a metal's p."}, "notes": ["Our DFT code projects the states on free atoms' orbitals, made orthogonal by Löwdin's method, and our own script averages over energy, so counts and shares are approximate.", "A shell's centre is the mean energy of the middle 80% of its filled states, over all its element's atoms, and its marks are the means around their 10% and 90% points. Its count includes its share of the bonds, so a formally empty shell has one too.", "Energies are from the Fermi level, and states are counted down to −12 eV, or −17 for Y 4d, Sb 5s and Sb 5p. A shell may have gaps between its marks, so its centre is a mean and needn't be a level. Weight in a distant band can pull a mark far out, and the centre too.", "Densities of states are of both spins, and are converged to about 5%, except beside narrow peaks and in dips. Those at the Fermi level are averaged over about 0.1 eV, so beside a steep edge they take in its tail.", "The rest of the states lies in shells that aren't named, such as most elements' outer s, or in no orbital, as between the atoms. Most metals' empty p shells aren't projected on, so their neighbours' counts and shares take in part of that weight.", "The d shell of Y is wide enough to take in part of the neighbours' states, so its weight in the filled states and at the Fermi level can be too high.", "These states are calculated without spin–orbit coupling, which would split Sb 5p.", "The remaining notes are on the crystal's structure and ground state.", "r²SCAN+rVV10 can give a metal moments that are too large, or that the real one lacks, and can choose the wrong order."], "values": {"filled_shells": {"Y 4d": {"electrons_per_atom": 2.1, "centre_eV": -1.88, "lower_mark_eV": -4.8, "upper_mark_eV": -0.4}, "Rh 4d": {"electrons_per_atom": 8.3, "centre_eV": -2.61, "lower_mark_eV": -3.1, "upper_mark_eV": -2.0}, "Sb 5s": {"electrons_per_atom": 1.5, "centre_eV": -9.91, "lower_mark_eV": -10.3, "upper_mark_eV": -8.6}, "Sb 5p": {"electrons_per_atom": 3.8, "centre_eV": -3.19, "lower_mark_eV": -4.4, "upper_mark_eV": -1.6}}, "states_at_the_fermi_level_per_eV_per_atom": 0.48, "mean_states_per_eV_per_atom_in_ranges_from_the_fermi_level": {"−1.5 to 0 eV": 0.66, "−0.3 to 0 eV": 0.39, "0 to 0.3 eV": 0.84, "0 to 1.5 eV": 0.87}, "shares_at_the_fermi_level_percent": {"Y 4d": 80, "Rh 4d": 4, "Sb 5p": 3, "Sb 5s": 1, "the rest": 13}, "states_at_the_fermi_level_per_eV_per_atom_of_its_element": {"Y 4d": 0.57, "Rh 4d": 0.18, "Sb 5s": 0.012, "Sb 5p": 0.067}}, "structure": {"cell": {"a": 8.263, "c": 4.118}, "sites": [["Y", "3f", 0.403, 0, 0], ["Y", "3g", 0.7587, 0, 0.5], ["Rh", "1a", 0, 0, 0], ["Sb", "2d", "1/3", "2/3", 0.5]], "relaxed_in": "r²SCAN+rVV10", "starting_structure": "a calculated one from the Open Quantum Materials Database"}, "ground_state": {"method": "r²SCAN+rVV10", "program": "our DFT code", "energy_above_hull_meV_per_atom": 9, "magnetic_order": "ferromagnetic"}, "notes_on_the_results": {"notes": ["Within 1.5 eV of the Fermi level the density of states, per eV and atom and averaged over about 0.1 eV, is highest (1.17) at +0.35 eV. Within 1.5 eV of the Fermi level it is lowest (0.34) at the lower end of that range."]}, "run_times": {"this_property": ["Our DFT code, r²SCAN+rVV10 single point with density of states, 2 runs (9 atoms, 225 k-points, 1,296-point k-mesh for the density of states, spin-polarised): 66 to 83 s each on 16 vCPUs (AMD EPYC)."]}}